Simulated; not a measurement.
{"step": "MoOCl3* → MoCl3* + O*", "covered_by": "H*, 12 in the cell, or 10.7 a nm²", "face": "Mo(110)", "about": "Part of a network of reactions for the thermal atomic layer deposition of Mo on itself. The slab was cut from the crystal at rev-vdW-DF2's lattice (a = 3.149 Å), and is 6.7 Å thick, with its lowest 50% of atoms held. In rev-vdW-DF2's tests of this slab with Cl, CO and an adatom, a finer k-mesh than the energies' moved an energy of adsorption by up to 0.03 eV (1.5%), a wider cell (where the site was the same) by 0.02 eV (0.8%), and more held layers by 0.02 eV (0.9%), where the percentages are of those energies' mean size. ", "method": "Plane-wave PAW DFT in our DFT code. rev-vdW-DF2 made the structures and vibrations, from starts that learned potentials proposed, and r²SCAN+rVV10, optB88-vdW and RPBE are single points on those structures. optB88-vdW is close kin to rev-vdW-DF2, so their agreement shows little. RPBE has no dispersion, so it binds large fragments too weakly, to the slab and to each other. A star marks what is adsorbed. Energies are electronic, with no zero-point energy unless they say so. PET-MAD ran with D3 dispersion. The slab is Mo64, with its lowest 32 atoms held, in a cell of 1.12 nm² by 25 Å, with a dipole correction. Its k-mesh is 2×2 shifted for structures and 3×3 for energies, which are extrapolated from a Gaussian smearing of 0.2 eV. Each energy had a search for lower electronic states. rev-vdW-DF2's also tested for a magnet, and the other methods have spin only where it found one. In a bond or a structure the slab's atoms are marked (s) and the layer's (l), and z is from the slab's highest atom under the layer alone. Atoms count as bonded within 1.22 times the sum of their covalent radii plus 0.1 Å, and hollows of different stacking aren't told apart. Wavenumbers are with the slab held still, so by the reduced mass the stretch of a bond to one of its atoms is too low, by up to about half where that atom is much the lighter. The layer is held still too, so the stretch of a heavy atom's bond to one of its light atoms can be several times too low. The layer's copies are spectators, and whatever the equation names is added to them. Every structure has that same count, which stay whole on the slab but are arranged anew, and its energy is taken against the layer alone, as its own search arranged it, which needn't be the lowest way. What is added can squeeze the spectators into the rest of a small cell, which can cost more than on a wide face at this coverage. Only a metal atom that is added, bare or in a complex, may bond to spectators, and not if one of its ligands is their like. Any other bond to one counts as another species, and so as another step. Whether such a layer would form, or last at a process's temperature, isn't tested here. Each reactant and product is at its lowest found, in a cell of its own with the whole layer. But MoOCl3* was sought by landing the free molecule, so a lower form may lie behind a barrier. A path may pass through such a form, and the values still count from the given one.", "the_layer_alone_in_rev-vdW-DF2": {"copies_by_their_bonds": {"H to 3 Mo": 12}}, "search": "The learned potential PET-MAD began 18 scans and 40 guesses with the bonds half made, tried tops in 64 further arrangements of the spectators, and refined the lowest. DFT tried 2 of its lowest paths, and a lower one may exist. Moves between sites, of the spectators too, are taken to be faster than the step.", "known_errors": ["Against 15 barriers of small molecules on Ru, Rh, Ir and NiAl, derived from measurements (three are those of functionals that match molecular beams, one of them RPBE), the mean absolute error was 0.41 eV (46% of the mean size) in rev-vdW-DF2, 0.50 (55%) in r²SCAN+rVV10, 0.35 (39%) in optB88-vdW and 0.16 (18%) in RPBE. On average rev-vdW-DF2 put the 7 from the gas 0.56 eV (77%) too low, the 5 splittings on the surface 0.29 eV (31%) too low and the 3 recombinations 0.28 eV (22%) too high. In rev-vdW-DF2, 29 differences between them of over 0.2 eV (0.87 on average) were 58% off, and 86% had the right sign. So rev-vdW-DF2 missed our pass mark (0.2 eV and 25%, with differences under 50% off and 85% right in sign). RPBE met it. Trends between faces are barely tested. No measured case had a halogen, a precursor or a large ligand, or was on Mo or a silicide.", "In all 26 whole reactions that were checked against tabulated enthalpies (of metal halides, carbonyls and RuO₄), all four methods put the way from the gaseous precursor to the film too far uphill, by a mean 1.6 to 1.9 eV a molecule (47% to 57% of the mean size). Their spread doesn't show this error, and how it's shared among the steps is unknown.", "That check is of clean faces. Among spectators only two values were checked, water's binding among O on Ru and CO's barrier to burning among O on Rh (with 0.44 of a layer, against the measured 0.5), and the mean absolute error was 0.18 eV (20% of the mean size) in rev-vdW-DF2, 0.33 (37%) in r²SCAN+rVV10, 0.18 (21%) in optB88-vdW and 0.27 (30%) in RPBE. These are too few for a pass.", "A lower arrangement may exist. A fragment that is no step's reactant has seldom had such a start.", "Of 161 random states and tops on covered faces, a search twice as long from another seed found one lower by over 0.1 eV for 29 (18%), by 1.12 eV at most, and only a higher one for 25. It found one for 1 of the 2 that had none.", "In 14 random cases with no spin in the narrower cells, VASP's r²SCAN+rVV10 gave the saddles' heights over their two ends within 0.008 eV of this program's on average (1.0% of their mean size), and 0.04 eV at worst."], "outcome": "The top is a saddle that was converged on DFT's forces, with a negative curvature along its mode. DFT relaxations from its two sides gave the structures before and after it. Those could stop at 0.05 eV/Å, so either may be a shelf and no true minimum.", "top_above_the_reactants_eV": {"covered": {"rev-vdW-DF2": 0.38, "r²SCAN+rVV10": 0.46, "optB88-vdW": 0.34, "RPBE": 0.23, "range": "0.23 eV, 65% of their mean size (0.12 eV without RPBE)"}, "clean": {"rev-vdW-DF2": 0.57, "r²SCAN+rVV10": 0.62, "optB88-vdW": 0.53, "RPBE": 0.46}}, "top_above_the_free_molecule_eV": {"covered": {"rev-vdW-DF2": -3.97, "r²SCAN+rVV10": -4.28, "optB88-vdW": -3.9, "RPBE": -1.8, "range": "2.48 eV, 71% of their mean size (0.38 eV without RPBE)", "signs": "agree"}, "clean": {"rev-vdW-DF2": -4.8, "r²SCAN+rVV10": -5.2, "optB88-vdW": -4.75, "RPBE": -2.72}}, "rise_of_the_top_from_the_clean_face_eV": {"rev-vdW-DF2": 0.83, "r²SCAN+rVV10": 0.92, "optB88-vdW": 0.85, "RPBE": 0.92, "range": "0.09 eV, 10% of their mean size (0.09 eV without RPBE)", "signs": "agree"}, "entrance": "PET-MAD pressed the molecule through the layer onto the slab and lifted it off in several ways, and DFT relaxed only the highest point of the lowest one or two, with the height of its centre held and springs that keep its bonds from stretching far, which can raise it. A point whose layer then moved by over 0.8 Å is passed over, so the easiest way in may be lower. It lay 2.6 Å from the slab, and at -0.98 eV against the free molecule in rev-vdW-DF2. So no clear barrier over the gas was seen, but the potential may hide one further in. In rev-vdW-DF2 it takes 0.5 eV/Å to hold it there, so it's on a steep slope, and the top lies elsewhere.", "rates": {"about": "By transition-state theory, at kT/h over the highest in free energy of the top and the two sides, with no tunnelling, diffusion or count of equivalent paths. Where two fragments meet, a constant is per site, and is to be multiplied by both coverages. The adsorbate's atoms vibrate harmonically on a rigid slab, with imaginary modes and those under 50 cm⁻¹ raised to that, which understates the entropy of what is loosely bound. They leave out the layer's own vibrations and the entropy of its arrangements. The products apart have no energy here, so no rise to them is counted.", "°C": [200, 300, 400], "forward": {"rev-vdW-DF2_zero_point_change_to_the_top_eV": -0.01, "rev-vdW-DF2_prefactor_over_the_top_at_300_°C_per_s": "4.5e+12", "log10_rate_constant_per_s": {"rev-vdW-DF2": [8.7, 9.4, 9.9], "r²SCAN+rVV10": [7.9, 8.7, 9.3], "optB88-vdW": [9.2, 9.8, 10.2], "RPBE": [10.3, 10.7, 11.0], "range": [2.4, 2.0, 1.7], "range_without_RPBE": [1.3, 1.1, 0.9]}}, "from_the_gas": {"about": "Of an ideal gas that is trapped at every collision, and then either leaves or takes this step, on 15 sites a nm². It assumes a free way to where the path begins, which may be a ready hole in the layer, so the real chance may be orders of magnitude lower.", "collisions_per_site_and_s_at_10_Pa": [5500.0, 5000.0, 4600.0], "log10_chance_per_collision_if_the_way_in_is_free": {"rev-vdW-DF2": [0.0, 0.0, 0.0], "r²SCAN+rVV10": [0.0, 0.0, 0.0], "optB88-vdW": [0.0, 0.0, 0.0], "RPBE": [0.0, 0.0, 0.0], "range": [0.0, 0.0, 0.0], "range_without_RPBE": [0.0, 0.0, 0.0]}}}, "in_rev-vdW-DF2": {"apart": {"MoOCl3*": "Mo to 4 Mo; Cl to 1 Mo; Cl to 3 Mo; Cl to 2 Mo; O to 3 Mo"}, "along_the_path": {"before": {"eV_against_the_top_on_the_structures_mesh": -0.24, "parting_Mo1–O5_Å": 2.22, "bonded": "Mo to 4 Mo; Cl to 1 Mo; Cl to 2 Mo (×2); O to 3 Mo"}, "top": {"eV_against_the_top_on_the_structures_mesh": 0.0, "parting_Mo1–O5_Å": 2.82, "bonded": "Mo to 4 Mo; Cl to 1 Mo (×2); Cl to 2 Mo; O to 3 Mo"}, "after": {"eV_against_the_top_on_the_structures_mesh": -0.13, "parting_Mo1–O5_Å": 3.4, "bonded": "Mo to 4 Mo; Cl to 1 Mo (×2); Cl to 3 Mo; O to 3 Mo"}}, "at_the_top": {"bonds_to_the_slab_Å": {"Mo1–Mo(s)": [2.49, 2.52, 3.13, 3.45], "Cl2–Mo(s)": [2.81], "Cl3–Mo(s)": [2.66], "Cl4–Mo(s)": [2.54, 2.73], "O5–Mo(s)": [2.04, 2.08, 2.11]}, "own_bonds_Å": {"Mo1–Cl2": 2.33, "Mo1–Cl3": 2.43, "Mo1–Cl4": 2.48}, "bader_charge_e": -1.83, "bader_charges_e": {"Mo1": 0.86, "Cl2": -0.54, "Cl3": -0.55, "Cl4": -0.55, "O5": -1.06}, "work_function_eV": {"the_layer_alone": 4.84, "with_it": 4.94}, "wavenumbers_cm-1": "70i 72 88 96 102 135 159 180 203 235 264 294 336 362 504", "to_the_nearest_spectators_Å": ["Cl4–H(l) 2.64", "Cl3–H(l) 2.69", "Cl2–H(l) 2.78"], "structure_Å": "Mo1 0.00 0.00 1.99; Cl2 -0.51 -2.13 2.79; Cl3 -1.66 1.66 2.61; Cl4 1.56 1.91 2.21; O5 2.48 -1.12 1.25; Mo(s) 1.31 -0.22 -0.15; Mo(s) 0.42 2.36 -0.02; Mo(s) -1.41 -0.24 -0.05; Mo(s) -0.48 -2.83 0.07; Mo(s) -2.31 2.31 0.11; Mo(s) 3.14 2.28 0.01; Mo(s) 2.27 -2.79 0.03; Mo(s) 4.01 -0.30 0.05; H(l) 0.83 4.19 1.09; H(l) -3.84 1.35 1.07; H(l) 0.85 -3.80 1.03"}}, "doubts": ["Some of these results are doubtful; see the notes after them."], "notes_on_the_results": {"doubts": ["On PET-MAD 8 of 56 starts of MoOCl3* broke up, so it may split where it reaches the slab, as most of those starts put it in a ready hole in the layer. Its state is only the lowest that stayed whole.", "In rev-vdW-DF2 1 of 5 starts of MoOCl3* on the clean face didn't stay as they were. The lowest of those became MoOCl2* + Cl*, 0.23 eV below the given state, which may be short-lived.", "On PET-MAD 60 of 64 starts of MoOCl3* on the clean face broke up, so it may split as it lands. Its state is only the lowest that stayed whole."]}, "run_times": ["a search for a fragment's layers with the learned potential PET-MAD (90 atoms): 822 s on 16 vCPUs (AMD EPYC).", "anneals by molecular dynamics, and relaxations with a learned potential, and not DFT (76 atoms): 95 s on one shared H100.", "relaxations with a learned potential, and not DFT (76 atoms): 1 s on one shared H100.", "rev-vdW-DF2 relaxation of a slab in our DFT code, 4 runs (76 atoms): 32 to 35 s each on 16 vCPUs (AMD EPYC).", "rev-vdW-DF2 single point on a slab in our DFT code, with a search for lower electronic states, 4 runs (76 to 81 atoms): 19 to 400 s each on 16 vCPUs (AMD EPYC).", "a search for a fragment's poses with the learned potential PET-MAD (69 atoms): 358 s on 16 vCPUs (AMD EPYC).", "a search for a step's saddles with the learned potential PET-MAD, 2 runs (69 to 81 atoms): 811 to 1,316 s each on 16 vCPUs (AMD EPYC, Intel Xeon).", "a search for a fragment's poses among spectators with the learned potential PET-MAD (81 atoms): 523 s on 16 vCPUs (AMD EPYC).", "rev-vdW-DF2 search for a saddle and its ends in our DFT code, with the learned potential PET-MAD choosing the steps (81 atoms): 1,693 s on 16 vCPUs (AMD EPYC).", "r²SCAN+rVV10 single point on a slab in our DFT code, with a search for lower electronic states, 2 runs (76 to 81 atoms): 164 to 259 s each on 16 vCPUs (AMD EPYC).", "optB88-vdW single point on a slab in our DFT code, with a search for lower electronic states, 2 runs (76 to 81 atoms): 36 to 83 s each on 16 vCPUs (AMD EPYC, Intel Xeon).", "RPBE single point on a slab in our DFT code, with a search for lower electronic states, 2 runs (76 to 81 atoms): 33 to 64 s each on 16 vCPUs (AMD EPYC).", "rev-vdW-DF2 force constants of an adsorbate by finite differences in our DFT code (81 atoms): 509 s on 16 vCPUs (AMD EPYC)."]}